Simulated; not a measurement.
{"formula": "MnB4", "space_group": "Pnnm", "property": "magnetic moments under pressure", "method": {"name": "r²SCAN, from cells of slightly less and more volume with the shape and atoms relaxed, at 0 K", "program": "dft", "known_error": "In our tests of r²SCAN on three strongly magnetic metals, the net moment's fall with pressure was within 12% of the measured one in two of them, but three times too small in YFe₂, and in 29 crystals whose d ln m/d ln V was 1 or more, another meta-GGA found no magnetic order in half, and typically differed by a factor of two in the rest."}, "notes": ["The remaining notes are on the crystal's structure and ground state.", "r²SCAN can give a metal moments that are too large, or that the real one lacks, and can choose the wrong order."], "structure": {"cell": {"a": 4.594, "b": 5.336, "c": 2.938}, "sites": [["Mn", "2a", 0, 0, 0], ["B", "4g", 0.1665, 0.3691, 0], ["B", "4g", 0.2345, 0.6835, 0]], "relaxed_in": "r²SCAN", "starting_structure": "a calculated one from the Materials Project"}, "values": {"log_moment_slope_with_log_volume": 1.78, "hydrostatic_bulk_modulus_GPa": 273}, "measured": ["Measured on MnB4 (monoclinic, Peierls-distorted, P21/c): bulk modulus 254 GPa (synchrotron powder X-ray diffraction in diamond anvil cell)."], "ground_state": {"method": "r²SCAN", "program": "dft", "energy_above_hull_meV_per_atom": 0, "magnetic_order": "antiferromagnetic"}, "notes_on_the_results": {"notes": ["With 2% less and more volume (steps of 0.02 in ln V), and the shape and atoms relaxed, in the same magnetic order, the pressure changes by +5.68 and −5.22 GPa, which is a bulk modulus of 273 GPa. Each 1% of volume changes a by 0.38%, b by 0.22% and c by 0.39%.", "The integral of the spin density's size, which is 0.19 μB per atom, changes by −3.39% when squeezed and by +3.73% when stretched, so d ln m/d ln V is 1.78."]}, "run_times": {"this_property": ["r²SCAN relaxation in a fixed cell, 6 runs (10 atoms, 1,232 k-points, spin-polarised): from 31 s (3 steps) to 2.8 min (5 steps) on 16 vCPUs, summing to 6.4 min."]}}